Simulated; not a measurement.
{"formula": "SrCoO3", "space_group": "Pna2_1", "property": "lattice thermal conductivity", "of": {"temperature_K": 300}, "method": {"name": "the phonons' Boltzmann equation with three-phonon, four-phonon and isotope scattering but none by spins, and wave-like tunnelling between branches, on forces from r²SCAN+U", "program": "The DFT code, phono3py 4.13 and FourPhonon 1.3, with our own scripts for the force constants", "known_error": "Our test against measurement left out runs that failed such a check."}, "notes": ["The crystal is taken as perfectly ordered, and any mixing of its elements on one kind of site, as in a solid solution, would usually lower the conductivity, and greatly if their masses differ widely.", "The forces are those of the antiferromagnetic state that was calculated, at 0 K. Heat that the spins carry is left out, and so is their scattering of phonons. That scattering would lower the lattice's part, above all where the spins are disordered. In our test at 300 K, MnF₂, MnO and MnTe, and NiO and Fe₂O₃ with a U, came out at 0.7 to 1.4 times their measured conductivities, but Cr₂O₃ at 3.4 times.", "Wavevectors q are in the reciprocal axes of the conventional cell.", "The remaining notes are on the crystal's structure and ground state.", "In our tests on oxides, the gap in r²SCAN with a U missed measured ones by 0.5 eV on average, and was about as often too wide as too narrow.", "r²SCAN+U can choose the wrong magnetic order, or give one to a crystal that really has none.", "With a U, an order of the d orbitals can distort a crystal far more than it really does."], "caution": "Some of these results are doubtful; see the notes after them.", "structure": {"cell": {"a": 4.849, "b": 9.239, "c": 5.43}, "sites": [["Sr", "4a", 0.2473, 0.085, 0], ["Co", "4a", 0.098, 0.7496, 0.0015], ["O", "4a", 0.1399, 0.3273, 0.2744], ["O", "4a", 0.1477, 0.0957, 0.5021], ["O", "4a", 0.159, 0.3273, 0.7287]], "relaxed_in": "r²SCAN+U (U = 2.3 eV on Co)", "starting_structure": "a guess, made by putting other elements into another crystal's structure, and relaxing or resizing it with learned potentials"}, "values": {"conductivity_W_per_m_K": null}, "ground_state": {"method": "r²SCAN+U", "program": "dft", "energy_above_hull_meV_per_atom": 1, "magnetic_order": "antiferromagnetic", "kind_of_order_is_decided_in_this_method": false}, "notes_on_the_results": {"notes": ["Those differ slightly, which adds to the error of any difference between the runs, and can by itself fail a check.", "The conductivity isn't settled, since the fitted force constants miss the harmonic forces by 48.0%, where the limit is 5%. That is a failure of the fit, which in a magnet or a metal can come of the electrons changing their state as the atoms move.", "The fitted force constants miss the cubic forces by 35.8%, where the limit is 25%. That is a failure of the fit, which in a magnet or a metal can come of the electrons changing their state as the atoms move. Its phonons' widths are on average 38.4% of their frequencies, counting none as over 100%, where we trust this perturbation theory only up to 8%. Without four-phonon scattering, whose calculated rates are unsure once they are so high, the mean width would be 10.1%. The solution itself came to 1.01 W/(m K), as a mean over directions. That and the figures below may be far off, and count as no values. In our tests, crystals that were too anharmonic mostly came out at 0.4 to 0.9 times their measured conductivities, but CuI at 4 times. The force constants were fitted to the forces in 36 randomly displaced supercells, with Born charges found by perturbation theory with PBEsol+U, on the crystal as relaxed in that, with a U of 3.32 eV on Co.", "By direction, the solution came to 2.45 W/(m K) along a, 0.28 along b and 0.30 along c.", "The heat capacity is 2.67 MJ/(m³ K). In displacements as large as classical thermal motion's, the cubic forces are 16% of the harmonic ones. The strongest bonds set that figure, which says little of a loosely held atom. Over all the modes, most of which carry little heat, the phonons' widths are on average 38.4% of their frequencies, and would be 10.1% without four-phonon scattering. Four-phonon collisions make 57% of the scattering of those that carry the heat.", "Half of the heat is carried by phonons below 267 cm⁻¹, and nine tenths below 563, in a spectrum that reaches 682 and whose widest gap runs from 455 to 512. Half is carried by free paths of over 0.85 nm, in modes that hold 8.6% of the heat capacity. Half is carried by phonons that are faster than 4.0 km/s, and half by those that live longer than 0.26 ps. These medians follow whichever modes still carry the heat, so more scattering can raise them. Those figures are of the mean over directions. In the worst one, half of the heat is carried by modes that hold 0.73% of the heat capacity, and the carriers' velocities have a median component that way of 0.91 km/s, and their lifetimes a median of 0.44 ps. In the best, those are 7.1%, 4.1 km/s and 0.26 ps.", "By frequency, 25% of the heat is carried below 200 cm⁻¹, and from there, in steps of 100 cm⁻¹, the shares are 42, 18, 2, 9 and 5%. By branch, counted from the lowest at each wavevector, the first 6 carry 1, 0, 0, 0, 0 and 0%, and the other 54 together 99%.", "These are the 8 modes with the largest shares of the heat on this mesh of 315 wavevectors, each with its number of equivalent wavevectors, its frequency, speed and lifetime, and their joint share: branch 27 at q = (4/9, 2/5, 1/7), ×8, 276 cm⁻¹, 4.7 km/s, 0.41 ps, 0.5%; branch 25 at q = (4/9, 1/5, 3/7), ×8, 234 cm⁻¹, 5.5 km/s, 0.27 ps, 0.5%; branch 20 at q = (1/3, 1/5, 1/7), ×8, 194 cm⁻¹, 6.1 km/s, 0.21 ps, 0.5%; branch 25 at q = (4/9, 1/5, 1/7), ×8, 236 cm⁻¹, 5.6 km/s, 0.26 ps, 0.5%; branch 25 at q = (4/9, 2/5, 1/7), ×8, 237 cm⁻¹, 5.5 km/s, 0.27 ps, 0.5%; branch 28 at q = (4/9, 1/5, 3/7), ×8, 275 cm⁻¹, 4.8 km/s, 0.36 ps, 0.5%; branch 25 at q = (4/9, 2/5, 3/7), ×8, 235 cm⁻¹, 5.6 km/s, 0.25 ps, 0.5%; branch 26 at q = (4/9, 1/5, 2/7), ×8, 237 cm⁻¹, 5.5 km/s, 0.26 ps, 0.5%. The modes nearest Γ also stand for the longer waves that the mesh misses, so their shares, and those of the lowest frequencies, depend on the mesh. The four-phonon rates are sampled at random, so the lifetime and share of a mode that is scattered mostly that way can be far off.", "It would be 138% higher without four-phonon scattering, the same with one isotope of each element, and the same by relaxation times, which treat every collision as resisting the flow. The rise without four-phonon scattering is more than those collisions' share suggests, partly since it rests on modes with little other scattering, which are sampled coarsely. Tunnelling between modes gives 32% of it, or 0.32 W/(m K), which is left out of the shares of the heat above. In grains of 100 nm, whose walls scatter every phonon, it is 1.00 W/(m K), or 99% as much. That includes 0.32 W/(m K) of tunnelling, which was calculated again with the walls' scattering added to the modes' widths. Of the heat in those grains, tunnelling aside, half is carried below 267 cm⁻¹ and nine tenths below 563, and the lowest three branches carry 1%. With tunnelling, the conductivity within such a grain is 2.43 W/(m K) along a, 0.28 along b and 0.30 along c. Tunnelling isn't calculated again for the mean values without four-phonon scattering and with one isotope of each element, but is held at 0.32 W/(m K).", "By the fitted force constants, the lowest optical mode at Γ is 38 cm⁻¹, moving the atoms mostly along a, with 98% of its kinetic energy on Sr; and the lowest mode of the waves that double the cell, at q = (0, 1/2, 0), is 37 cm⁻¹, moving the atoms mostly along a, with 97% of its kinetic energy on Sr. Under 40 cm⁻¹ the fit can be off by tens of cm⁻¹, and can hide a weak instability. A mode can be low because its atoms are heavy, so these shares needn't show which atom is held most loosely.", "At 300 K its phonons are strongly damped. Heat then also shifts their frequencies, which is left out, and can change the value by a third or more.", "A separate calculation of its harmonic spectrum, by frozen waves, found no imaginary mode at its own wavevectors.", "The remaining notes are on the crystal's structure and ground state.", "The crystal's structure is within 0.1 Å of space group Pnma.", "The crystal's relaxation began in space group Pnma with 20 atoms in the primitive cell, and didn't keep that symmetry.", "The pattern of the opposed spins is in doubt, since the order that was lowest in rougher runs seems to lack a change of structure by which the ground state gained."]}, "run_times": {"this_property": ["Drawing of randomly displaced supercells: 2 s on 4 vCPUs (AMD EPYC).", "r²SCAN+U single point, 38 runs (spin-polarised): from 2.2 min (120 atoms, 3 k-points) to 44 min (200 atoms, 9 k-points) on 16 vCPUs (AMD EPYC), summing to 8.8 h.", "r²SCAN+U single point, with its SCF unconverged, 2 runs (spin-polarised): 29 min (160 atoms, 4 k-points) and 32 min (120 atoms, 2×2×2 k-mesh) on 16 vCPUs (AMD EPYC).", "r²SCAN+U single point, 2 runs (spin-polarised): 86 min (160 atoms, 4 k-points) and 1.9 h (120 atoms, 2×2×2 k-mesh) on 32 vCPUs (Intel Xeon).", "PBEsol+U single point, 3 runs (spin-polarised): from 23 s to 32 s (both of those: 40 atoms, 24 k-points) on 16 vCPUs (AMD EPYC), summing to 83 s.", "PBEsol+U search for the lowest filling of the orbitals (40 atoms, 9 k-points, spin-polarised, light settings): 15 min on 4 vCPUs (AMD EPYC).", "PBEsol+U relaxation, unconverged (40 atoms, 24 k-points, spin-polarised, 30 steps): 7.6 min on 16 vCPUs (AMD EPYC).", "PBEsol+U relaxation, 2 runs (40 atoms, spin-polarised, 2 steps): 51 s (24 k-points) and 1.7 min (96 k-points) on 16 vCPUs (AMD EPYC).", "PBEsol+U single point with band energies, 2 runs (20 atoms, 150 k-points, spin-polarised): 42 s (bands at 45 k-points) and 81 s (bands at 145 k-points) on 16 vCPUs (AMD EPYC).", "PBEsol+U DFPT permittivity and Born charges with their ground state (20 atoms, 100 k-points, 400-point k-mesh for the field's response in a reduced basis, spin-polarised): 10 min on 32 vCPUs (AMD EPYC).", "phono3py and FourPhonon, phonon Boltzmann transport with three-phonon scattering and randomly sampled four-phonon processes, after a fit of force constants to given forces (20 atoms, 315 three-phonon q-points): 5.5 min on 16 vCPUs (AMD EPYC).", "Together these used 274 vCPU-hours."]}}